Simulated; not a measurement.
{"molecule": "AuCl(CO)", "what": "The cross section and rate for the ionisation of carbonylchlorogold by electrons, with its polarisability, in the gas", "formula": "CAuClO", "ligands": {"CO": "carbonyl"}, "about": "Each species is calculated as one molecule in vacuum, in its lowest form found. Molecules are chosen to fill series, and some have never been made.", "series": ["The ions of MCl(CO), in the gas", "The ions of AuClL (L neutral), in the gas"], "method": {"structure": "The lowest form found of the neutral, a singlet, from starts that the learned potential OrbMol-v2 proposed. It was relaxed in ωB97X-D3(BJ), in PySCF.", "cross_section": "The binary-encounter-Bethe (BEB) model of Kim and Rudd (Phys. Rev. A 50, 3954), a formula with no fitted constant, on the binding and kinetic energies of Hartree–Fock orbitals from PySCF 2.15.1. Those are in def2-TZVP. The level with the largest share (95%) of the orbital that ωB97X-D3(BJ)'s ion lacks is moved to ωB97M-V's vertical ionisation energy, as is any that lies above that, and the others keep Hartree–Fock's energies, which are often too deep. The rates depend strongly on those levels, so they're rougher than the peak. It's the total over all the ions that a collision gives, but leaves out excitation followed by autoionisation. Orbitals of like energies are listed together. Atoms beyond Ne have that basis uncontracted, and SBKJC core potentials, after Huo and Kim (Chem. Phys. Lett. 319, 576). Ionisation from those cores is left out.", "on_G₀W₀'s_levels": "The same sum, on ωB97X-D3(BJ)'s orbitals in that basis, with their binding energies from PySCF's G₀W₀ (density-fitted, by analytic continuation), and with no level moved. Each estimates a band of the photoelectron spectrum, without spin–orbit coupling, though beyond about 20 eV a real band often breaks up into satellites. Levels that DFT puts deeper than 40 eV only keep DFT's energies, and are marked so. A level's make-up is Löwdin's, in the free atoms' orbitals.", "dipole_and_polarisability": "ωB97M-V without its VV10 term, in PySCF, with all electrons in x2c-TZVPPall and diffuse functions. The polarisability is the electronic part alone, from the dipole in small static fields."}, "checks_against_measurements": ["On 1 measured peak cross section of a transition metal's compound, BEB on Hartree–Fock's levels is off by 0.30 Å² (2.0%), but that is too few to judge. BEB on G₀W₀'s levels is off by 9.7%.", "The rates, and the cross sections away from the peak, aren't checked.", "On 23 measured first photoelectron bands of transition metals' compounds (mostly closed shells), G₀W₀ is off by a mean of 0.25 eV (2.6%) and at most 0.7 eV, which passes the limit of 5% that was set beforehand. Their deeper levels aren't checked.", "On 16 measured polarisabilities (of hydrides, halides, three metallocenes and OsO4), ωB97M-V is off by a mean of 0.31 Å³ (3.6%), which passes the limit of 6% that was set beforehand, as do its trends. It had no case like this one, so this counts as unchecked."], "vertical_ionisation_energy_eV": {"ωB97M-V": 10.39, "PBE0-D3(BJ)": 10.39, "r²SCAN-D4": 10.43, "B2GP-PLYP-D3(BJ)": 10.42, "CCSD(T)": 10.42}, "Hartree–Fock_orbitals_[binding_eV,kinetic_eV,electrons]": [[11.0, 29.0, 4, "moved to the ionisation energy"], [11.5, 36.2, 2], [13.8, 42.4, 2], [14.4, 70.0, 4], [15.1, 61.8, 4], [19.3, 53.0, 4], [20.8, 53.7, 2], [23.9, 66.8, 2], [28.1, 15.8, 2], [43.1, 78.5, 2], [77.2, 68.0, 6], [130.0, 52.3, 2], [311.7, 436.2, 2], [564.0, 794.4, 2]], "BEB_cross_section_Å²": {"12 eV": 0.458, "15 eV": 1.58, "20 eV": 3.83, "30 eV": 7.21, "50 eV": 10.2, "70 eV": 10.9, "100 eV": 10.8, "200 eV": 8.92, "500 eV": 5.42, "1000 eV": 3.34}, "its_peak": {"eV": 80, "Å²": 11.0}, "BEB_rate_coefficient_for_Maxwellian_electrons_m³_per_s": {"kT = 2 eV": {"value": 2.5e-16, "with_the_methods'_highest_and_lowest_ionisation_energies": [2.5e-16, 2.5e-16]}, "kT = 3 eV": {"value": 2.1e-15, "with_the_methods'_highest_and_lowest_ionisation_energies": [2.1e-15, 2.1e-15]}, "kT = 5 eV": {"value": 1.4e-14, "with_the_methods'_highest_and_lowest_ionisation_energies": [1.4e-14, 1.4e-14]}, "kT = 10 eV": {"value": 7.3e-14, "with_the_methods'_highest_and_lowest_ionisation_energies": [7.3e-14, 7.3e-14]}}, "on_G₀W₀'s_levels": {"G₀W₀_levels_[binding_eV,kinetic_eV,electrons,make-up]": [[10.5, 30.5, 4, "86% Cl 3p"], [11.1, 37.4, 2, "33% Au 6s, 32% Cl 3p"], [12.5, 69.1, 4, "100% Au 5d"], [12.8, 41.0, 2, "49% Cl 3p, 25% Au 5d"], [13.5, 60.1, 4, "80% Au 5d"], [18.0, 53.7, 4, "62% O 2p, 30% C 2p"], [18.5, 58.6, 2, "37% O 2p"], [21.0, 62.9, 2, "34% O 2p, 28% C 2s"], [24.0, 16.2, 2, "88% Cl 3s"], [37.0, 79.7, 2, "57% O 2s"], [69.0, 68.7, 6, "100% Au 5p", "DFT's"], [117.7, 53.8, 2, "98% Au 5s", "DFT's"], [285.0, 435.4, 2, "99% C 1s", "DFT's"], [527.1, 793.7, 2, "100% O 1s", "DFT's"]], "BEB_cross_section_Å²": {"12 eV": 0.457, "15 eV": 1.97, "20 eV": 4.56, "30 eV": 8.38, "50 eV": 11.5, "70 eV": 12.3, "100 eV": 12.1, "200 eV": 9.91, "500 eV": 5.99, "1000 eV": 3.67}, "its_peak": {"eV": 78, "Å²": 12.3}, "BEB_rate_coefficient_for_Maxwellian_electrons_m³_per_s": {"kT = 2 eV": 2.9e-16, "kT = 3 eV": 2.5e-15, "kT = 5 eV": 1.6e-14, "kT = 10 eV": 8.5e-14}, "agreement": "Its first level, at 10.47 eV, is within 1% of ωB97M-V's vertical ionisation energy without its spin–orbit shift. Its peak is 12% above that on Hartree–Fock's levels, and its rate at kT = 3 eV is 17% above theirs."}, "in_ωB97M-V": {"dipole_moment_D": 4.34, "mean_polarisability_Å³": 9.01}, "atoms_in_ωB97X-D3(BJ)_Å": "Au 0.000 0.000 0.000; Cl 1.392 -1.601 0.709; C -1.179 1.372 -0.601; O -1.872 2.186 -0.955", "run_times": ["ωB97X-D3(BJ) relaxations of a neutral species, with its vibrations, and its single points in four functionals and with spin–orbit coupling, and its ions at that structure, its Hartree–Fock orbitals and its dipole in small fields, in PySCF (4 atoms): 521 s on 4 vCPUs (AMD EPYC).", "ωB97X-D3(BJ) single points of a neutral and its cation, with the neutral's Hartree–Fock orbitals and G0W0 levels, in PySCF (4 atoms): 32 s on 4 vCPUs (Intel Xeon)."]}